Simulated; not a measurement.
{"formula": "EuZnSi", "space_group": "P6_3/mmc", "property": "magnetic ground state among collinear orders", "method": {"name": "r²SCAN", "program": "dft", "known_error": "On compounds whose moments are Eu's in our tests, it told rightly whether a magnet has a net moment or is an antiferromagnet in 40 of 65, gave a net moment to 25 of the 51 antiferromagnets, and gave moments to all 6 that have no magnetic order. Its competing phases and elements may have used one too. Put on one zero, their energies agreed within 0.13 meV per atom in nine of ten, but about one magnetic run in fifty ended in another state."}, "notes": ["The moments are spins alone, and a site's is that within a sphere whose radius is about 0.4 of its atom's shortest bond.", "The polarisation is averaged over about 0.1 eV.", "Eu's filled 4f levels lie too high, and can add states of one spin at the Fermi level, so the polarisation may be far too large.", "r²SCAN puts Eu's filled 4f levels too high, which narrows the gap of a compound of divalent Eu or closes it, and its volume can be 5% too small.", "r²SCAN can choose the wrong magnetic order in a metal."], "caution": "Some of these results are doubtful; see the notes after them.", "values": {"magnetic_order": "ferromagnetic", "kind_of_order_is_decided_in_this_method": true, "net_moment_μB_per_formula_unit": 7.03, "magnetisation_T": 1.24, "site_moments_μB": {"Eu": 6.8, "Si": -0.07}, "spin_polarisation_at_fermi_level_percent": 93, "list_of_orders": [{"order": "parallel spins", "energy_meV_per_magnetic_atom": 0}, {"order": "spins opposed in none of the Eu–Eu pairs at 4.21 Å, half at 4.30 Å and none at 7.29 Å", "energy_meV_per_magnetic_atom": 23}, {"order": "spins opposed in 1/3 of the Eu–Eu pairs at 4.21 Å, none at 4.30 Å and 2/3 at 7.29 Å", "energy_meV_per_magnetic_atom": 25}, {"order": "spins opposed in 2/3 of the Eu–Eu pairs at 4.21 Å, none at 4.30 Å and 1/3 at 7.29 Å", "energy_meV_per_magnetic_atom": 38}]}, "structure": {"cell": {"a": 4.208, "c": 8.608}, "sites": [["Eu", "2a", 0, 0, 0], ["Zn", "2c", "1/3", "2/3", 0.25], ["Si", "2d", "1/3", "2/3", 0.75]], "relaxed_in": "r²SCAN", "starting_structure": "a measured one from the Crystallography Open Database"}, "ground_state": {"method": "r²SCAN", "program": "dft", "energy_above_hull_meV_per_atom": 0}, "notes_on_the_results": {"notes": ["By their coarse meshes of k-points, the list's energies can be several meV off.", "Learned potentials relaxed some other structures of this formula and put them higher, and DFT didn't calculate them, so one may still be lower.", "This is the lowest state found from nine collinear starts. The list's distances and energies, per Eu, are from rougher runs with fewer k-points, on the structure relaxed from parallel spins. With the two compared states relaxed and with the full k-points, the best other state of short period (spins opposed in 2/3 of the pairs at 4.21 Å, none at 4.30 Å and 2/3 at 7.29 Å) lies 37 meV per Eu higher. An order that turns over less often, as with two layers up and two down, lies closer to parallel spins, at +22 meV per Eu with the full k-points, but isn't counted as the best other state. The list leaves out further states, from +38 up."]}}